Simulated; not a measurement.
{"formula": "CuZn3Ga", "space_group": "Cmcm", "property": "electric field gradients and quadrupole couplings", "method": {"name": "r²SCAN", "program": "dft", "known_error": "In our tests on 74 crystals, 83 quadrupole couplings of various elements lay typically 10% from the measured ones, and within 25% four times in five, though small ones can be far off."}, "notes": ["The gradients are for atoms at rest. Vzz is the tensor's principal value of largest size. A coupling is the size of eQVzz/h, for the isotope's tabulated quadrupole moment Q (Stone, IAEA, INDC(NDS)-0833, 2021). A site's number counts its element's sites in the structure's order."], "caution": "Some of these results are doubtful; see the notes after them.", "structure": {"cell": {"a": 4.237, "b": 11.612, "c": 5.822}, "sites": [["Cu", "4c", 0, 0.0019, 0.25], ["Zn", "4c", 0, 0.3839, 0.25], ["Zn", "8f", 0, 0.1804, 0.508], ["Ga", "4c", 0, 0.6131, 0.25]], "relaxed_in": "r²SCAN", "starting_structure": "a calculated one from the Alexandria database"}, "values": {"sites": {"Cu": {"Vzz_1e21_V_per_m2": 1.16, "asymmetry": 0.78, "Vzz_axis": "along c", "isotope": "63Cu", "quadrupole_coupling_size_MHz": 6.15, "highest_NQR_line_MHz": 3.37}, "Zn1": {"Vzz_1e21_V_per_m2": -3.61, "asymmetry": 0.99, "isotope": "67Zn", "quadrupole_coupling_size_MHz": 10.6, "highest_NQR_line_MHz": 2.82}, "Zn2": {"Vzz_1e21_V_per_m2": -2.46, "asymmetry": 0.6, "isotope": "67Zn", "quadrupole_coupling_size_MHz": 7.27, "highest_NQR_line_MHz": 2.06}, "Ga": {"Vzz_1e21_V_per_m2": 6.31, "asymmetry": 0.66, "isotope": "69Ga", "quadrupole_coupling_size_MHz": 26.1, "highest_NQR_line_MHz": 14.0}}}, "ground_state": {"method": "r²SCAN", "program": "dft", "energy_above_hull_meV_per_atom": 50, "magnetic_order": "none"}, "notes_on_the_results": {"notes": ["By Löwdin's projections, Cu's d orbitals hold 9.78 electrons, and dxy + dx²−y² − (dxz + dyz)/2 − dz² is −0.05, with z along the axis of Vzz. These counts move charge from anions to cations, so they compare only between sites with like neighbours, and to about 0.03 electron. A positive imbalance makes Vzz more positive, but uneven p orbitals, which aren't counted, often outweigh it.", "At Zn1, Zn2 and Ga, a coarser mesh of k-points may change the gradient by up to a quarter, or by 0.04 × 10²¹ V/m² where it is small.", "Where the asymmetry is near 1, Vzz's sign and axis say little."]}, "run_times": {"this_property": ["r²SCAN single point with electric field gradients, 2 runs (10 atoms): 17 s (1,280 k-points) and 58 s (2,688 k-points) on 16 vCPUs.", "r²SCAN single point (10 atoms, 672 k-points): 64 s on 4 vCPUs (Intel Xeon).", "Together these used 24 vCPU-minutes."]}}